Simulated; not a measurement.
{"material": "amorphous Hf₅₅Zr₄₅ oxide", "nominal_atomic_percent": {"Hf": 18.33, "O": 66.67, "Zr": 15.0}, "how_its_cells_were_made": "The learned potential PET-MAD-S 1.6 cooled 6 melts of about 100 atoms (starting temperature 4200 to 4400 K) at 93 to 98 K/ps, with its pressure corrected to DFT's, to 45% of their starting temperature, and then to 300 K in a few ps. VASP, in r²SCAN+rVV10 without spin, then relaxed each glass's atoms and volume at 0 K. Springs kept the hot anions from pairing. So fast a quench leaves more disorder than a real glass has, and the composition may really crystallise or unmix.", "cell": "Number 5 of 6. One cell's values scatter about the glass's.", "atoms_in_the_cell": {"Hf": 18, "O": 66, "Zr": 15}, "structure": {"method": "A learned potential's quench, last relaxed in r²SCAN+rVV10 by our DFT code.", "cubic_cell_side_angstrom": 10.775, "positions_angstrom": {"Hf": [[5.27, 0.97, 0.47], [5.59, 2.19, 6.71], [10.17, 10.21, 3.75], [0.44, 3.29, 2.88], [0.96, 10.16, 6.63], [10.71, 7.06, 8.62], [6.26, 3.73, 9.92], [7.26, 5.2, 7.01], [3.27, 6.11, 9.21], [10.31, 5.32, 5.89], [2.55, 6.69, 5.89], [8.69, 1.33, 1.32], [7.04, 9.05, 9.77], [4.86, 5.42, 4.15], [1.38, 0.9, 0.77], [9.93, 10.19, 9.59], [8.24, 4.66, 2.48], [8.41, 6.22, 10.57]], "O": [[7.22, 9.18, 5.39], [2.39, 8.77, 5.97], [0.99, 5.17, 2.42], [7.62, 2.73, 2.78], [7.05, 2.0, 0.24], [10.65, 1.07, 2.42], [1.09, 6.02, 7.3], [7.77, 1.77, 7.23], [6.16, 3.76, 7.9], [3.43, 8.79, 1.71], [5.05, 1.95, 9.48], [1.69, 2.88, 1.3], [3.0, 9.81, 8.44], [8.21, 9.99, 8.37], [5.87, 8.69, 8.18], [3.25, 0.34, 10.69], [8.35, 10.35, 0.18], [3.38, 4.85, 5.65], [10.28, 5.6, 9.97], [0.24, 8.98, 8.17], [5.55, 9.77, 0.14], [4.87, 0.39, 7.3], [9.11, 6.08, 4.31], [9.68, 3.29, 9.03], [4.37, 6.0, 1.97], [10.25, 1.21, 10.68], [3.74, 2.9, 7.56], [9.2, 8.43, 3.41], [3.79, 7.12, 4.33], [4.29, 2.63, 1.19], [9.63, 3.76, 3.97], [6.7, 5.76, 3.22], [6.37, 6.44, 5.72], [1.62, 2.07, 9.66], [8.25, 0.15, 3.01], [9.25, 6.25, 1.67], [0.51, 3.57, 6.43], [9.93, 9.6, 5.74], [0.82, 6.48, 4.79], [9.47, 1.26, 5.33], [1.24, 10.58, 4.63], [5.33, 0.74, 2.54], [6.85, 7.46, 0.24], [4.2, 2.04, 5.14], [3.77, 7.02, 7.49], [0.87, 8.71, 2.93], [9.21, 6.36, 7.19], [1.85, 2.57, 4.09], [6.32, 8.44, 2.96], [0.91, 9.8, 10.77], [6.71, 0.96, 5.24], [1.75, 7.39, 9.65], [10.29, 0.54, 7.86], [6.34, 3.74, 5.34], [4.17, 7.46, 10.31], [2.07, 4.8, 10.29], [7.35, 4.65, 0.67], [9.75, 3.39, 1.28], [3.87, 3.98, 3.2], [7.33, 5.47, 9.03], [1.96, 1.13, 6.95], [9.12, 8.02, 9.75], [4.6, 4.78, 10.23], [2.57, 0.4, 2.49], [8.72, 3.99, 6.3], [4.46, 9.85, 4.73]], "Zr": [[7.57, 7.44, 4.29], [7.99, 2.56, 4.74], [9.79, 2.41, 7.35], [4.43, 9.24, 6.98], [2.81, 9.04, 10.41], [6.3, 10.32, 3.81], [2.71, 9.43, 3.67], [10.68, 6.93, 3.01], [8.26, 10.59, 6.5], [3.34, 4.41, 1.15], [0.29, 3.66, 10.39], [5.16, 7.71, 1.41], [3.71, 1.96, 3.2], [3.21, 1.22, 8.68], [2.47, 2.96, 6.0]]}}, "density": {"method": "The volume that VASP's r²SCAN+rVV10 gave after the learned potential's quench.", "known_error": "It was 4% from the measured density (root mean square) in 45 oxide glasses and dense films.", "g_per_cm3": 7.48}, "thermal_conductivity": {"method": "Calculated by the harmonic theory of Allen and Feldman, in r²SCAN+rVV10 without spin, by our plane-wave PAW DFT code. That relaxed the cell's atoms again at its volume, to 0.003 eV/Å, and found its force constants by perturbation theory, at 500 eV and Γ. They were interpolated to 4×4×4 wavevectors, with the long-ranged forces of the Born charges. A mode's diffusivity sums its couplings to the others by the heat flux, and we gave that sum's delta function a Gaussian's standard deviation of 1.1 meV, which is four spacings of the lower half of the modes. The modes have Bose–Einstein statistics, and the structure is frozen at every temperature. Anharmonicity, the long free paths of sound waves, any electrons' heat and a film's interfaces are left out.", "known_error": "It usually reads low, and it failed its check on films. For about 55 bulk oxide glasses at room temperature, it gave a median 0.8 of the measured value, and 0.65 to 1.1 for eight in ten. About a quarter of those were measured as diffusivities, which we multiplied by our own heat capacities. For 19 oxide and nitride films the median was 0.8 too, but that range was 0.5 to 1.6, and it predicted the changes between one laboratory's films no better than assuming none. In–Zn and In–Ga–Zn oxides read 0.45 to 0.75, and no oxide of Hf or Zr could be checked. Other temperatures are nearly unchecked, and the cold values can be much lower still, as Si₃N₄'s was at 100 K.", "at_300_k_w_per_m_k": 0.914, "along_x_y_and_z_at_300_k_w_per_m_k": [0.89, 0.948, 0.904], "by_temperature_w_per_m_k": {"100 K": 0.442, "150 K": 0.622, "200 K": 0.754, "250 K": 0.848, "300 K": 0.914, "400 K": 0.996, "500 K": 1.04, "600 K": 1.07}}, "dielectric_response": {"method": "Perturbation theory in r²SCAN+rVV10 by our DFT code, on a shifted 2×2×2 mesh, with the ions' part from the harmonic modes at Γ. One soft mode can dominate that part in a cell.", "known_error": "These weren't themselves checked against measurements. In 356 oxide cells both constants were a median 2% above those of a method in VASP, whose static constant erred by about 25% against measured oxides. That one was 1.6 to 1.8 times too high for five of nine films with much La or Zr, and only 0.4 to 0.6 of the four highest measured constants, those of Nb₂O₅, SrTa₂O₆, LaLuO₃ and a bismuth borate.", "electronic_dielectric_constant": 4.47, "static_dielectric_constant": 21.1, "mean_born_charges_e": {"Hf": 5.05, "O": -2.56, "Zr": 5.19}}, "run_times": ["r²SCAN+rVV10 relaxation, perturbation theory with a field and Allen–Feldman sums in our DFT code (99 atoms): 735 s on 16 vCPUs (AMD EPYC)."]}